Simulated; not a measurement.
{"formula": "C15H10CsNO4", "space_group": "P2_1", "property": "effective masses", "method": {"name": "r²SCAN+rVV10 without spin–orbit coupling or phonons, as the bare bands' conductivity masses, averaged over each edge's carriers at 300 K", "program": "The DFT code and BoltzTraP2 26.3.1"}, "notes": ["The layers lie in the ab plane.", "A carrier's mass is the harmonic mean over directions.", "The distance to the next band is the least at one k-point, among the states within 0.1 eV of the edge.", "A density-of-states mass gives the effective density of states at 300 K, and can lie under the conductivity mass where a band isn't parabolic.", "Values are capped at 50 mₑ. A heavier mass is only rough, and the interpolation's noise can make it far too light.", "Coordinates of k are in the reciprocal axes of the conventional cell.", "The remaining notes are on the crystal's structure and ground state.", "The gap in r²SCAN+rVV10 is typically 20 to 30% too narrow, by our tests."], "caution": "Some of these results are doubtful; see the notes after them.", "structure": {"cell": {"a": 8.489, "b": 6.575, "c": 11.203, "beta": 93.14}, "sites": [["Cs", "2a", 0.137, -0.0385, 0.0851], ["C", "2a", -0.0162, 0.6006, 0.388], ["C", "2a", 0.0172, 0.6098, 0.5119], ["C", "2a", 0.1022, 0.5626, 0.3117], ["C", "2a", 0.1692, 0.5778, 0.559], ["C", "2a", 0.203, 0.5812, 0.6887], ["C", "2a", 0.2476, 0.3832, 0.9175], ["C", "2a", 0.2599, 0.5394, 0.3565], ["C", "2a", 0.2928, 0.5434, 0.4823], ["C", "2a", 0.3853, 0.4933, 0.8589], ["C", "2a", 0.4377, 0.6891, 0.9199], ["C", "2a", 0.4285, 0.0099, 0.548], ["C", "2a", 0.4598, 0.0115, 0.6722], ["C", "2a", 0.3867, 0.5214, 0.2809], ["C", "2a", 0.4497, 0.5221, 0.5286], ["C", "2a", 0.4836, 0.512, 0.6581], ["O", "2a", 0.106, 0.6315, 0.7602], ["O", "2a", 0.2056, 0.4522, 0.0157], ["O", "2a", 0.1945, 0.2264, 0.8657], ["O", "2a", 0.3826, 0.9941, 0.2962], ["N", "2a", 0.3539, 0.5206, 0.7297], ["H", "2a", 0.0751, 0.14, 0.4272], ["H", "2a", 0.1348, 0.1252, 0.6498], ["H", "2a", 0.0747, 0.5507, 0.2163], ["H", "2a", 0.3486, 0.8073, 0.9051], ["H", "2a", 0.309, -0.0033, 0.5098], ["H", "2a", 0.3631, 0.0076, 0.7316], ["H", "2a", 0.4557, 0.6605, 0.0154], ["H", "2a", 0.3592, 0.5193, 0.1851], ["H", "2a", 0.4833, 0.3855, 0.8648], ["H", "2a", 0.5479, 0.7434, 0.8859]], "relaxed_in": "r²SCAN+rVV10", "starting_structure": "a measured one from the Crystallography Open Database"}, "values": {"electron_mass_mₑ": 19, "electron_masses_by_direction_mₑ": {"along b": 8.2, "along a": 40, "normal to the ab plane": "over 50"}, "electron_mass_within_layers_mₑ": 14, "electron_density_of_states_mass_mₑ": 12, "effective_density_of_conduction_states_at_300_K_per_cm3": 9.8e+20, "conduction_bottom_at": "zone-boundary point k = (0.5, 0, −0.5)", "distance_to_the_next_conduction_band_eV": 0.0, "hole_mass_mₑ": 5.7, "hole_masses_by_direction_mₑ": {"along b": 3.4, "at 7° from a": 5.3, "at 7° from the normal to the ab plane": 24}, "hole_mass_within_layers_mₑ": 4.1, "hole_density_of_states_mass_mₑ": 3.9, "effective_density_of_valence_states_at_300_K_per_cm3": 1.9e+20, "valence_top_at": "zone-boundary point k = (0.5, 0, 0)", "distance_to_the_next_valence_band_eV": 0.01}, "ground_state": {"method": "r²SCAN+rVV10", "program": "dft", "energy_above_hull_meV_per_atom": 161, "magnetic_order": "none"}, "notes_on_the_results": {"notes": ["The conduction band comes within 0.02 eV of its bottom at the zone-boundary point k = (0.5, 0, 0) too.", "Electrons, whose edge lies at the zone-boundary point k = (0.5, 0, −0.5): 8.20 mₑ along b, 39.8 along a and 120 normal to the ab plane, with a harmonic mean of 19.3. Within the layers the mass runs from 8.20 mₑ along b to 39.8 along a, with a harmonic mean of 13.6. Their band comes within 0.02 eV of that edge at the zone-boundary point k = (0.5, 0, 0), where the gap counts as direct. Their density-of-states mass, with all bands and valleys, is 11.5 mₑ. At the edge's own wavevector, the next band lies 0.38 eV higher. Among the states within 0.1 eV of the edge, that vertical distance falls to zero.", "HSE06 puts the valence top at zone-boundary point k = (0.5, 0, −0.5), so the holes' masses may differ from these.", "The remaining notes are on the crystal's structure and ground state.", "The crystal's relaxation moved far from the starting structure.", "Its volume ends 6% smaller and its cell's a ends 6% shorter than in the measured structure from which it began. The calculation leaves out thermal and zero-point expansion."], "on_the_method": {"known_error": "We have no test on bands as narrow as its electrons' and holes', whose masses depend strongly on the functional, and whose real carriers often hop as small polarons."}}, "run_times": {"this_property": ["r²SCAN+rVV10 single point with band energies, 5 runs (62 atoms, 18 k-points): from 28 s (bands at 30 k-points) to 2.4 min (bands at 320 k-points) on 16 vCPUs (AMD EPYC), summing to 8.8 min.", "BoltzTraP2, band interpolation and Boltzmann transport (62 atoms, 8 bands, 375 irreducible k-points): 3 s on 4 vCPUs (Intel Xeon).", "Together these used 2.4 vCPU-hours."]}}